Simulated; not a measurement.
{"formula": "LiZnP", "space_group": "F-43m", "property": "band gap under pressure", "method": {"name": "r²SCAN, from cells of slightly less and more volume with the shape and atoms relaxed, at 0 K", "program": "dft", "known_error": "In our tests of r²SCAN on nine mostly stiff crystals without moments, the gap's dE/d ln V was on average 1.0 eV from the measured one and its dE/dP 7 meV per GPa, though a soft crystal's error per GPa can be many times that."}, "notes": ["The remaining notes are on the crystal's structure and ground state.", "The gap in r²SCAN is typically 20 to 30% too narrow, by our tests."], "caution": "The crystal's structure or ground state is in some doubt; see the notes after the results.", "structure": {"cell": {"a": 5.705}, "sites": [["Li", "4a", 0, 0, 0], ["Zn", "4b", 0.5, 0.5, 0.5], ["P", "4c", 0.25, 0.25, 0.25]], "relaxed_in": "r²SCAN", "starting_structure": "a measured one from the Crystallography Open Database"}, "values": {"gap_slope_with_pressure_meV_per_GPa": -24.1, "gap_slope_with_log_volume_eV": 1.69, "least_direct_gap_slope_with_log_volume_eV": -5.93, "hydrostatic_bulk_modulus_GPa": 70.0}, "ground_state": {"method": "r²SCAN", "program": "dft", "energy_above_hull_meV_per_atom": 0, "band_gap_eV": 1.58, "magnetic_order": "none"}, "notes_on_the_results": {"notes": ["With 2% less and more volume (steps of 0.02 in ln V), and the shape and atoms relaxed, the pressure changes by +1.46 and −1.34 GPa, which is a bulk modulus of 70.0 GPa.", "The r²SCAN gap changes by −34 meV when squeezed and by +33 meV when stretched, so dE/d ln V is 1.69 eV and dE/dP is −24.1 meV per GPa.", "The least direct gap changes by +119 meV when squeezed and by −118 meV when stretched, so its dE/d ln V is −5.93 eV and its dE/dP is 84.8 meV per GPa.", "The remaining notes are on the crystal's structure and ground state.", "Learned potentials relaxed some other structures of this formula and put them higher, and DFT didn't calculate them, so one may still be lower."]}, "run_times": {"this_property": ["r²SCAN relaxation in a fixed cell, 3 runs (3 atoms, 9×9×9 k-mesh, 1 step): 5 to 6 s each on 4 vCPUs (AMD EPYC), summing to 17 s.", "r²SCAN single point with band energies, 3 runs (3 atoms, 6×6×6 k-mesh, bands at 33 k-points): 5 s each on 4 vCPUs (AMD EPYC), summing to 15 s.", "Together these used 2.1 vCPU-minutes."]}}